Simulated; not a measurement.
{"formula": "Ni9IrPt2", "space_group": "P4/mmm", "property": "plasma frequency and Fermi velocity", "method": {"name": "r²SCAN", "program": "The DFT code and BoltzTraP2 26.3.1", "known_error": "In our tests on 28 metals, its plasma frequencies missed the measured ones by 13% in the median and were mostly too high, most of all in the magnets Fe and FeSn, at 1.7 and 2.6 times the measured."}, "notes": ["BoltzTraP2 interpolated the bands from 6308 irreducible k-points. The sums over the Fermi surface are at 300 K, without spin–orbit coupling. The plasma frequency is Drude's, unscreened. All electrons are taken to have one mean free path λ, which isn't calculated. Correlations that make electrons heavier are left out.", "These are the figures of the magnetic order that is given, and can change much with that order.", "The remaining notes are on the crystal's structure and ground state.", "The magnetic orders were compared without spin–orbit coupling, which is strong on Ir, and can change which is lowest.", "r²SCAN can give a metal moments that are too large, or that the real one lacks, and can choose the wrong order."], "structure": {"cell": {"a": 3.615, "c": 10.853}, "sites": [["Ni", "1a", 0, 0, 0], ["Ni", "2e", 0, 0.5, 0.5], ["Ni", "2g", 0, 0, 0.3299], ["Ni", "4i", 0, 0.5, 0.1637], ["Ir", "1c", 0.5, 0.5, 0], ["Pt", "2h", 0.5, 0.5, 0.334]], "relaxed_in": "r²SCAN", "starting_structure": "a calculated one from the Alexandria database"}, "values": {"plasma_frequency_eV": 5.81, "rms_fermi_velocity_1e5_m_per_s": 3.55, "resistivity_times_mean_free_path_1e-16_ohm_m2": 7.3, "lowest_plasma_frequency_eV": 5.54, "highest_plasma_frequency_eV": 5.94, "resistivity_times_mean_free_path_along_best_axis_1e-16_ohm_m2": 6.62, "resistivity_times_mean_free_path_along_worst_axis_1e-16_ohm_m2": 9.19, "spin_polarisation_of_current_percent": 48}, "ground_state": {"method": "r²SCAN", "program": "dft", "energy_above_hull_meV_per_atom": 12, "magnetic_order": "ferromagnetic"}, "notes_on_the_results": {"notes": ["The plasma frequency is 5.94 eV in the ab plane and 5.54 along c, with a root mean square of 5.81.", "The resistivity times λ is 6.62 × 10⁻¹⁶ Ω m² in the ab plane and 9.19 along c, with a harmonic mean of 7.30.", "The mean plasma frequency is 5.00 eV for the majority spin and 2.96 eV for the minority spin, which add in squares. In these sums the two spins have 0.17 and 1.04 states per eV and atom, with root-mean-square velocities of 8.19 and 1.95 × 10⁵ m/s. With one relaxation time, the current's spin polarisation is 48%, in favour of the majority spin."]}, "run_times": {"this_property": ["r²SCAN single point with band energies, 40 runs (12 atoms, 588 k-points, spin-polarised): from 20 s (bands at 177 k-points) to 82 s (bands at 316 k-points) on 16 vCPUs (Intel Xeon), summing to 24 min.", "BoltzTraP2, band interpolation and Boltzmann transport, 5 runs (12 atoms): from 30 s (27 bands, 60 irreducible k-points) to 89 s (29 bands, 2,288 irreducible k-points) on 4 vCPUs (AMD EPYC), summing to 3.8 min.", "BoltzTraP2, band interpolation and Boltzmann transport (12 atoms, 29 bands, 6,308 irreducible k-points): 4.1 min on 32 vCPUs (AMD EPYC).", "Together these used 9.0 vCPU-hours."]}}